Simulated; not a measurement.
{"formula": "Ba2PtGaO6", "space_group": "R-3m", "property": "magnetic ground state among collinear orders", "method": {"name": "r²SCAN", "program": "dft", "known_error": "On oxides and halides that come out as metals without a U in our tests, it told rightly whether a magnet has a net moment or is an antiferromagnet in 25 of 44, and gave moments to 32 of 38 that have no magnetic order. Its competing phases and elements may have used one too. Put on one zero, their energies agreed within 0.13 meV per atom in nine of ten, but about one magnetic run in fifty ended in another state."}, "notes": ["The moments are spins alone, and a site's is that within a sphere whose radius is about 0.4 of its atom's shortest bond.", "A label such as Pt1 counts that element's sites, in the structure's order.", "The values with spin–orbit coupling rest on a further run, with no atom moved and the spins started along c. All the others leave it out.", "Without a U, r²SCAN can turn an insulating oxide or halide with moments into a metal.", "The magnetic orders were compared without spin–orbit coupling, which is strong on Pt, and can change which is lowest.", "r²SCAN can give a metal moments that are too large, or that the real one lacks, and can choose the wrong order."], "caution": "Some of these results are doubtful; see the notes after them.", "structure": {"cell": {"a": 5.738, "c": 28.661}, "sites": [["Ba", "6c", 0, 0, 0.1273], ["Ba", "6c", 0, 0, 0.2864], ["Pt", "3a", 0, 0, 0], ["Pt", "3b", 0, 0, 0.5], ["Ga", "6c", 0, 0, 0.4069], ["O", "18h", 0.1519, 0.8481, 0.4552], ["O", "18h", 0.1639, 0.8361, 0.04]], "relaxed_in": "r²SCAN", "starting_structure": "a calculated one from the Alexandria database"}, "values": {"magnetic_order": "ferromagnetic", "kind_of_order_is_decided_in_this_method": true, "net_moment_μB_per_formula_unit": 1.0, "magnetisation_T": 0.086, "site_moments_μB": {"Pt1": 0.33, "Pt2": 0.29, "O1": 0.09, "O2": 0.1}, "spin_polarisation_at_fermi_level_percent": -99, "whole_band_gap_of_the_insulating_spin_eV": 1.94, "with_spin_orbit": {"sizes_of_spin_moments_μB": {"Pt": 0.24}, "net_spin_moment_μB_per_formula_unit": 0.73}, "without_it_on_the_same_k_points": {"sizes_of_spin_moments_μB": {"Pt": 0.31}, "net_spin_moment_μB_per_formula_unit": 1.0}, "list_of_orders": [{"order": "parallel spins", "energy_meV_per_magnetic_atom": 0}, {"order": "spins opposed in 1/3 of the Pt1–Pt1 pairs at 5.74 Å and 1/6 of the Pt1–Pt2 pairs at 5.81 Å", "energy_meV_per_magnetic_atom": 14.2}, {"order": "spins opposed in none of the Pt1–Pt1 pairs at 5.74 Å and half of the Pt1–Pt2 pairs at 5.81 Å", "energy_meV_per_magnetic_atom": 14.6}]}, "ground_state": {"method": "r²SCAN", "program": "dft", "energy_above_hull_meV_per_atom": 40}, "notes_on_the_results": {"notes": ["By their coarse meshes of k-points, the list's energies can be several meV off.", "The polarisation is averaged over about 0.1 eV, and is negative since it favours the minority spin.", "This is the lowest state found from 11 collinear starts. The list's distances and energies, per Pt, are from rougher runs with fewer k-points, on the structure relaxed from parallel spins. With the two compared states relaxed and with the full k-points, the best other state of short period (spins opposed in 2/3 of the Pt1–Pt1 pairs at 5.74 Å and 1/3 of Pt1–Pt2 at 5.81 Å) lies 17.5 meV per Pt higher. An order that turns over less often, as with two layers up and two down, or unevenly, as with one spin in four, lies closer to parallel spins, at +10.7 meV per Pt with the full k-points, but isn't counted as the best other state. At least one more order whose period is longer than the shortest in its direction lies closer too, and isn't counted either. The list leaves out further states, from +24 up.", "The best other state, which lay at +24 meV per Pt in the rougher runs, has relaxed into a structure that differs from the ground state's by a strain of up to 0.6% and shifts of up to 0.19 Å. A start with parallel spins that is relaxed from there reaches no clearly lower form.", "The Pt ions lie on a symmetry axis and, by a rough count from the net moment, may have their d level partly filled. Uniform strains that split it led to no clearly lower state, but no run started from a Jahn–Teller distortion that alternates from ion to ion. So r²SCAN could have missed a gap that needs such a distortion, or an order of the orbitals or charges.", "It is a half-metal, with its gap in the majority spin."]}}